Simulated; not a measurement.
{"material": "V on β-Ga₂O₃(010)", "family": "contacts to zinc oxide and gallium oxide", "design": {"semiconductor": "beta-Ga2O3", "face": "(010)", "contact": "V"}, "name": "V on β-Ga₂O₃(010)", "semiconductor": "beta-Ga2O3", "semiconductor_face": "(010)", "contact": "V", "contact_structure": "bcc", "contact_space_group": "Im-3m", "spin": "none, so any magnetic order is left out", "terminating_element": null, "segregated_element": null, "method": "Periodic cells of alternating semiconductor and contact, each with two interfaces and its own orientation of the contact, which takes the strain. The learned potential PET-MAD chose each cell's endings and arrangement. The DFT code then relaxed all but the semiconductor's middle in r²SCAN (PAW, 480 eV). A barrier joins r²SCAN's Fermi level to the bulk's HSE06 band edges through the electrostatic potential in that middle. It and the interface energy are means of the cell's two interfaces. The interface energy is against the bulk semiconductor and the strained contact, whose strain energy is the learned potential's, at the chemical potentials given, which are in the middle of any range that is left free, and against the pure element for any added atoms. That with no reservoir has each cell at the potentials that favour it least, of those that the two crystals allow. A relaxation has settled once its forces are under 0.12 eV/Å and the next step promises under 0.03 eV, or once they are under 0.35 eV/Å and two steps have gained under 0.03 eV.", "check_against_measurements": {"summary": "This method failed its comparison with measurements on such contacts. Against published electron barriers of 28 contacts on ZnO and β-Ga₂O₃, it was 0.57 eV off (root mean square), and 0.28 eV too low on average. The difference between two contacts was 0.75 eV off, which is worse than the 0.25 eV of predicting none, as it makes barriers vary with the metal far more than measured ones do. Compounds and interface energies are unchecked. That comparison came before the search was made to favour stoichiometric faces, and a rerun of most of its cases was still worse than predicting none. The calculated gaps of ZnO and β-Ga₂O₃ are only 2.50 and 4.19 eV, against a measured 3.35 (as quoted in Allen's thesis, University of Canterbury, 2008) and 4.88 (as quoted by Mock et al., Physical Review B 96, 245205, 2017), so hole barriers are probably too low. So these values are this method's, and aren't known to be a real contact's.", "properties": {}}, "notes": ["every interface is clean and at 0 K; the search lets the outer 3 to 4 Å of each crystal mix, which for a reactive metal can take up most or all of the contact, as that may be only 11 Å thick", "the search is short and can miss the lowest arrangement, and the barriers have no image lowering or band bending", "the k-mesh is shifted to leave out the zone's centre, so states at a band's very edge aren't sampled; a negative barrier means that the Fermi level lies in the band, and its size is rough", "in choosing the cells, any more or less O than a stoichiometric face has was priced at whichever end of the semiconductor's range of chemical potentials favours it least"], "caution": "Some of these results are doubtful; see the notes after them.", "electron_barrier_eV": 0.14, "hole_barrier_eV": 4.04, "hse06_band_gap_eV": 4.19, "interface_energy_J_per_m2": -1.19, "interface_energy_with_no_reservoir_J_per_m2": 0.42, "values_are": "means over the cells", "cells_without_a_result": 0, "barrier_standard_error_eV": 0.4, "barrier_standard_error_is": "from the difference between a cell's two interfaces", "chemical_potentials_against_the_elements_eV": {"Ga": -2.61, "O": -1.74, "V": 0.0}, "cells": [{"contact_face": "(100)", "contact_strains_percent": [-0.2, -2.6], "area_angstrom2": 69.1, "formula": "Ga60O98V72", "electron_barrier_eV": 0.14, "hole_barrier_eV": 4.04, "interface_energy_J_per_m2": -1.19, "rough_electron_barriers_at_the_semiconductors_upper_and_lower_faces_from_the_field_in_its_middle_eV": [-0.26, 0.54], "k_mesh": [6, 2, 1], "largest_force_eV_per_angstrom": 0.115, "relaxation_settled": true, "thickest_mixed_layer_angstrom": 0.2, "contact_atoms": 72, "contact_atoms_over_3.6_angstrom_from_the_semiconductors": 40, "structure_from_the_learned_potential": {"lattice_angstrom": [[5.808, 0.0, 0.0], [2.884, 11.902, 0.0], [1.502, 5.872, 37.677]], "species": ["V", "V", "V", "V", "V", "V", "V", "V", "V", "V", "V", "V", "V", "V", "V", "V", "V", "V", "V", "V", "V", "V", "O", "V", "O", "V", "O", "O", "O", "Ga", "O", "Ga", "O", "O", "O", "O", "O", "Ga", "Ga", "O", "O", "Ga", "Ga", "Ga", "Ga", "O", "O", "O", "O", "O", "O", "Ga", "Ga", "Ga", "Ga", "Ga", "Ga", "O", "O", "O", "O", "O", "O", "Ga", "Ga", "Ga", "Ga", "O", "O", "O", "O", "O", "O", "Ga", "Ga", "Ga", "Ga", "O", "O", "O", "O", "O", "O", "Ga", "Ga", "Ga", "Ga", "O", "O", "O", "O", "O", "O", "Ga", "Ga", "Ga", "Ga", "O", "O", "O", "O", "O", "O", "Ga", "Ga", "Ga", "Ga", "O", "O", "O", "O", "O", "O", "Ga", "Ga", "Ga", "Ga", "O", "O", "O", "O", "O", "O", "Ga", "Ga", "Ga", "Ga", "O", "O", "O", "O", "O", "O", "Ga", "Ga", "Ga", "Ga", "O", "O", "O", "O", "O", "O", "Ga", "Ga", "O", "Ga", "Ga", "O", "O", "O", "O", "O", "Ga", "O", "O", "Ga", "O", "O", "O", "O", "Ga", "Ga", "Ga", "Ga", "O", "O", "Ga", "Ga", "O", "O", "O", "O", "O", "Ga", "O", "Ga", "O", "O", "V", "O", "O", "V", "O", "V", "V", "V", "V", "V", "V", "V", "V", "V", "V", "V", "V", "V", "V", "V", "V", "V", "V", "V", "V", "V", "V", "V", "V", "V", "V", "V", "V", "V", "V", "V", "V", "V", "V", "V", "V", "V", "V", "V", "V", "V", "V", "V", "V", "V", "V"], "cartesian_positions_angstrom": [[3.072, 6.064, -15.044], [5.986, 6.063, -15.033], [5.98, 9.019, -14.992], [3.059, 9.031, -14.972], [3.01, 0.07, -14.964], [3.055, 3.1, -14.962], [0.135, 0.119, -14.943], [5.975, 3.12, -14.954], [4.452, 1.64, -13.573], [4.51, 7.443, -13.542], [1.648, 4.681, -13.513], [4.45, 10.402, -13.482], [7.432, 7.442, -13.486], [4.514, 4.694, -13.465], [1.592, 1.65, -13.44], [7.4, 10.466, -13.411], [5.894, 8.686, -12.068], [5.704, 11.802, -12.061], [5.691, 0.245, -11.999], [5.96, 3.389, -12.006], [3.117, 3.252, -12.005], [3.134, 8.616, -11.965], [4.637, 2.061, -11.671], [5.887, 6.053, -11.539], [1.658, 4.672, -11.496], [3.168, 6.152, -11.472], [7.382, 7.397, -11.421], [4.471, 4.617, -11.34], [4.66, 7.662, -10.835], [1.521, 1.824, -10.576], [4.329, 11.835, -10.567], [7.364, 10.088, -10.585], [4.246, 0.021, -10.514], [2.942, 2.331, -9.288], [2.99, 5.944, -9.307], [5.948, 5.944, -9.294], [5.898, 9.685, -9.189], [4.445, 1.203, -9.125], [4.349, 10.738, -9.091], [6.081, 2.04, -9.092], [2.739, 9.853, -9.077], [5.567, 7.739, -9.007], [3.002, 4.188, -8.847], [5.834, 4.974, -7.734], [2.831, 6.979, -7.737], [4.319, 0.079, -7.656], [4.419, 11.857, -7.624], [7.076, 7.98, -7.645], [1.583, 3.914, -7.595], [4.416, 7.898, -7.565], [4.286, 3.992, -7.535], [7.321, 9.991, -7.563], [1.326, 1.895, -7.494], [4.341, 10.826, -6.066], [4.327, 1.052, -6.076], [2.991, 4.105, -6.0], [5.702, 7.808, -6.036], [2.726, 9.959, -6.093], [5.929, 1.957, -6.06], [5.919, 9.826, -6.134], [2.759, 2.08, -6.136], [2.838, 6.014, -6.138], [5.852, 5.894, -6.122], [5.802, 4.873, -4.557], [2.89, 7.029, -4.557], [7.328, 10.013, -4.557], [1.364, 1.888, -4.557], [4.192, 3.996, -4.557], [4.5, 7.906, -4.557], [1.58, 3.888, -4.557], [7.111, 8.013, -4.557], [4.309, 0.045, -4.557], [4.382, 11.857, -4.557], [4.339, 10.824, -3.038], [4.352, 1.078, -3.038], [2.982, 4.062, -3.038], [5.709, 7.839, -3.038], [2.729, 9.947, -3.038], [5.962, 1.955, -3.038], [5.926, 9.839, -3.038], [2.766, 2.062, -3.038], [2.847, 5.996, -3.038], [5.844, 5.906, -3.038], [5.802, 4.873, -1.519], [2.89, 7.029, -1.519], [7.328, 10.013, -1.519], [1.364, 1.888, -1.519], [4.192, 3.996, -1.519], [4.5, 7.906, -1.519], [1.58, 3.888, -1.519], [7.111, 8.013, -1.519], [4.309, 0.045, -1.519], [4.382, 11.857, -1.519], [4.339, 10.824, 0.0], [4.352, 1.078, 0.0], [2.982, 4.062, 0.0], [5.709, 7.839, 0.0], [2.729, 9.947, 0.0], [5.962, 1.955, 0.0], [5.926, 9.839, 0.0], [2.766, 2.062, 0.0], [2.847, 5.996, 0.0], [5.844, 5.906, 0.0], [5.802, 4.873, 1.519], [2.89, 7.029, 1.519], [7.328, 10.013, 1.519], [1.364, 1.888, 1.519], [4.192, 3.996, 1.519], [4.5, 7.906, 1.519], [1.58, 3.888, 1.519], [7.111, 8.013, 1.519], [4.309, 0.045, 1.519], [4.382, 11.857, 1.519], [4.339, 10.824, 3.038], [4.352, 1.078, 3.038], [2.982, 4.062, 3.038], [5.709, 7.839, 3.038], [2.729, 9.947, 3.038], [5.962, 1.955, 3.038], [5.926, 9.839, 3.038], [2.766, 2.062, 3.038], [2.847, 5.996, 3.038], [5.844, 5.906, 3.038], [5.802, 4.873, 4.557], [2.89, 7.029, 4.557], [7.328, 10.013, 4.557], [1.364, 1.888, 4.557], [4.192, 3.996, 4.557], [4.5, 7.906, 4.557], [1.58, 3.888, 4.557], [7.111, 8.013, 4.557], [4.309, 0.045, 4.557], [4.382, 11.857, 4.557], [4.364, 10.849, 6.092], [4.356, 1.049, 6.106], [2.988, 4.055, 6.041], [5.709, 7.837, 6.004], [2.761, 9.947, 6.072], [5.96, 1.95, 6.107], [5.942, 9.84, 6.114], [2.776, 2.058, 6.133], [2.819, 5.985, 6.09], [5.856, 5.91, 6.091], [7.376, 10.034, 7.53], [1.37, 1.863, 7.579], [4.447, 7.913, 7.514], [5.808, 4.866, 7.59], [2.854, 6.993, 7.605], [4.175, 4.042, 7.611], [7.106, 8.026, 7.648], [1.579, 3.879, 7.67], [4.418, 11.844, 7.667], [4.329, 0.044, 7.691], [5.626, 7.838, 8.934], [2.858, 9.902, 9.067], [5.915, 1.948, 9.112], [2.985, 4.062, 9.096], [5.892, 5.928, 9.122], [5.98, 9.828, 9.132], [2.774, 2.034, 9.193], [2.85, 6.09, 9.226], [4.411, 10.892, 9.264], [4.331, 1.025, 9.287], [7.389, 10.137, 10.39], [1.283, 1.778, 10.536], [4.667, 8.034, 10.567], [4.258, 3.95, 10.58], [5.872, 4.828, 10.616], [3.018, 7.215, 10.69], [1.621, 3.783, 10.686], [4.551, 11.868, 10.81], [7.395, 11.885, 10.848], [7.454, 8.437, 11.173], [5.87, 5.989, 12.034], [3.105, 4.149, 12.086], [2.929, 6.053, 12.111], [5.8, 7.822, 12.132], [0.413, 1.631, 12.336], [3.074, 10.463, 12.923], [4.724, 0.15, 13.022], [3.162, 1.416, 13.025], [6.029, 10.615, 13.026], [1.595, 0.059, 13.076], [6.168, 3.991, 13.297], [4.745, 2.665, 13.512], [7.446, 9.198, 13.547], [1.424, 5.806, 13.562], [4.3, 6.133, 13.601], [1.679, 2.668, 13.61], [4.494, 9.283, 13.615], [5.983, 7.514, 14.975], [3.125, 4.437, 15.014], [3.072, 10.542, 15.041], [6.021, 10.53, 15.044], [3.043, 7.559, 15.028], [3.193, 1.391, 15.083], [6.07, 1.392, 15.105], [5.974, 4.434, 15.161], [4.504, 6.027, 16.52], [1.637, 5.983, 16.526], [7.457, 8.954, 16.525], [4.582, 2.981, 16.539], [1.716, 2.98, 16.542], [4.553, 8.982, 16.544], [1.702, 0.01, 16.604], [4.598, 0.012, 16.614], [6.021, 10.434, 18.085], [3.116, 10.436, 18.1], [6.057, 1.528, 18.113], [6.02, 4.496, 18.072], [6.005, 7.463, 18.079], [3.152, 1.516, 18.095], [3.117, 4.496, 18.078], [3.095, 7.472, 18.086], [7.466, 8.954, 19.628], [4.564, 8.954, 19.626], [1.696, 0.025, 19.622], [1.686, 3.014, 19.617], [1.653, 5.985, 19.625], [4.6, 0.025, 19.623], [4.589, 3.013, 19.623], [4.551, 5.985, 19.624], [3.098, 7.471, 21.169], [6.006, 7.469, 21.175], [6.028, 10.435, 21.152], [3.143, 1.525, 21.13], [3.115, 4.495, 21.158], [3.12, 10.443, 21.168], [6.049, 1.526, 21.145], [6.026, 4.503, 21.164]]}, "structure_relaxed_in_r2scan": {"lattice_angstrom": [[5.808, 0.0, 0.0], [2.884, 11.902, 0.0], [1.273, 5.728, 37.591]], "species": ["V", "V", "V", "V", "V", "V", "V", "V", "V", "V", "V", "V", "V", "V", "V", "V", "V", "V", "V", "V", "V", "V", "O", "V", "O", "V", "O", "O", "O", "Ga", "O", "Ga", "O", "O", "O", "O", "O", "Ga", "Ga", "O", "O", "Ga", "Ga", "Ga", "Ga", "O", "O", "O", "O", "O", "O", "Ga", "Ga", "Ga", "Ga", "Ga", "Ga", "O", "O", "O", "O", "O", "O", "Ga", "Ga", "Ga", "Ga", "O", "O", "O", "O", "O", "O", "Ga", "Ga", "Ga", "Ga", "O", "O", "O", "O", "O", "O", "Ga", "Ga", "Ga", "Ga", "O", "O", "O", "O", "O", "O", "Ga", "Ga", "Ga", "Ga", "O", "O", "O", "O", "O", "O", "Ga", "Ga", "Ga", "Ga", "O", "O", "O", "O", "O", "O", "Ga", "Ga", "Ga", "Ga", "O", "O", "O", "O", "O", "O", "Ga", "Ga", "Ga", "Ga", "O", "O", "O", "O", "O", "O", "Ga", "Ga", "Ga", "Ga", "O", "O", "O", "O", "O", "O", "Ga", "Ga", "O", "Ga", "Ga", "O", "O", "O", "O", "O", "Ga", "O", "O", "Ga", "O", "O", "O", "O", "Ga", "Ga", "Ga", "Ga", "O", "O", "Ga", "Ga", "O", "O", "O", "O", "O", "Ga", "O", "Ga", "O", "O", "V", "O", "O", "V", "O", "V", "V", "V", "V", "V", "V", "V", "V", "V", "V", "V", "V", "V", "V", "V", "V", "V", "V", "V", "V", "V", "V", "V", "V", "V", "V", "V", "V", "V", "V", "V", "V", "V", "V", "V", "V", "V", "V", "V", "V", "V", "V", "V", "V", "V", "V"], "cartesian_positions_angstrom": [[3.213, 6.248, -15.044], [6.149, 6.244, -14.996], [6.105, 9.236, -14.967], [3.194, 9.264, -14.935], [3.036, 0.28, -14.91], [3.1, 3.253, -14.974], [0.124, 0.307, -14.929], [5.999, 3.275, -14.972], [4.414, 1.821, -13.541], [4.589, 7.621, -13.557], [1.701, 4.849, -13.552], [4.448, 10.596, -13.461], [7.524, 7.635, -13.475], [4.565, 4.818, -13.505], [1.563, 1.817, -13.415], [7.414, 10.641, -13.369], [5.874, 8.788, -12.089], [5.61, 11.994, -12.032], [5.676, 0.435, -11.932], [5.947, 3.472, -12.017], [3.066, 3.481, -11.822], [3.165, 8.73, -11.942], [4.642, 2.18, -11.599], [5.886, 6.221, -11.573], [1.575, 4.856, -11.609], [3.174, 6.289, -11.424], [7.388, 7.538, -11.398], [4.537, 4.801, -11.435], [4.648, 7.765, -10.799], [1.604, 2.035, -10.34], [4.27, 11.979, -10.537], [7.33, 10.161, -10.545], [4.228, 0.091, -10.486], [2.79, 1.883, -8.816], [2.981, 6.058, -9.343], [5.944, 6.017, -9.299], [5.888, 9.74, -9.159], [4.435, 1.143, -9.007], [4.345, 10.818, -9.103], [6.003, 2.067, -9.003], [2.752, 9.882, -9.096], [5.544, 7.793, -8.992], [2.977, 4.14, -9.139], [5.832, 4.951, -7.78], [2.834, 6.962, -7.754], [4.383, -0.017, -7.554], [4.362, 11.802, -7.559], [7.079, 8.0, -7.614], [1.608, 3.952, -7.61], [4.407, 7.928, -7.534], [4.218, 4.07, -7.646], [7.367, 9.958, -7.536], [1.398, 1.887, -7.485], [4.347, 10.779, -6.051], [4.347, 1.067, -6.069], [3.006, 4.118, -6.104], [5.701, 7.791, -6.057], [2.747, 9.893, -6.032], [5.953, 1.958, -6.046], [5.939, 9.812, -6.07], [2.78, 2.08, -6.031], [2.835, 6.034, -6.121], [5.832, 5.882, -6.125], [5.802, 4.873, -4.557], [2.89, 7.029, -4.557], [7.328, 10.013, -4.557], [1.364, 1.888, -4.557], [4.192, 3.996, -4.557], [4.5, 7.906, -4.557], [1.58, 3.888, -4.557], [7.111, 8.013, -4.557], [4.309, 0.045, -4.557], [4.382, 11.857, -4.557], [4.339, 10.824, -3.038], [4.352, 1.078, -3.038], [2.982, 4.062, -3.038], [5.709, 7.839, -3.038], [2.729, 9.947, -3.038], [5.962, 1.955, -3.038], [5.926, 9.839, -3.038], [2.766, 2.062, -3.038], [2.847, 5.996, -3.038], [5.844, 5.906, -3.038], [5.802, 4.873, -1.519], [2.89, 7.029, -1.519], [7.328, 10.013, -1.519], [1.364, 1.888, -1.519], [4.192, 3.996, -1.519], [4.5, 7.906, -1.519], [1.58, 3.888, -1.519], [7.111, 8.013, -1.519], [4.309, 0.045, -1.519], [4.382, 11.857, -1.519], [4.339, 10.824, 0.0], [4.352, 1.078, 0.0], [2.982, 4.062, 0.0], [5.709, 7.839, 0.0], [2.729, 9.947, 0.0], [5.962, 1.955, 0.0], [5.926, 9.839, 0.0], [2.766, 2.062, 0.0], [2.847, 5.996, 0.0], [5.844, 5.906, 0.0], [5.802, 4.873, 1.519], [2.89, 7.029, 1.519], [7.328, 10.013, 1.519], [1.364, 1.888, 1.519], [4.192, 3.996, 1.519], [4.5, 7.906, 1.519], [1.58, 3.888, 1.519], [7.111, 8.013, 1.519], [4.309, 0.045, 1.519], [4.382, 11.857, 1.519], [4.339, 10.824, 3.038], [4.352, 1.078, 3.038], [2.982, 4.062, 3.038], [5.709, 7.839, 3.038], [2.729, 9.947, 3.038], [5.962, 1.955, 3.038], [5.926, 9.839, 3.038], [2.766, 2.062, 3.038], [2.847, 5.996, 3.038], [5.844, 5.906, 3.038], [5.802, 4.873, 4.557], [2.89, 7.029, 4.557], [7.328, 10.013, 4.557], [1.364, 1.888, 4.557], [4.192, 3.996, 4.557], [4.5, 7.906, 4.557], [1.58, 3.888, 4.557], [7.111, 8.013, 4.557], [4.309, 0.045, 4.557], [4.382, 11.857, 4.557], [4.359, 10.847, 6.105], [4.353, 1.054, 6.118], [2.981, 4.054, 6.065], [5.709, 7.838, 6.031], [2.751, 9.957, 6.053], [5.966, 1.936, 6.087], [5.94, 9.844, 6.076], [2.771, 2.055, 6.09], [2.82, 5.989, 6.077], [5.847, 5.907, 6.078], [7.372, 10.035, 7.539], [1.365, 1.86, 7.595], [4.448, 7.905, 7.503], [5.804, 4.876, 7.601], [2.852, 6.993, 7.612], [4.174, 4.042, 7.589], [7.095, 8.023, 7.606], [1.576, 3.879, 7.615], [4.409, 11.842, 7.651], [4.318, 0.043, 7.668], [5.614, 7.846, 8.959], [2.848, 9.933, 9.038], [5.906, 1.919, 9.092], [2.98, 4.054, 9.102], [5.886, 5.936, 9.111], [5.979, 9.836, 9.095], [2.764, 2.031, 9.132], [2.845, 6.062, 9.194], [4.412, 10.901, 9.272], [4.313, 1.012, 9.289], [7.393, 10.11, 10.398], [1.252, 1.802, 10.558], [4.602, 8.025, 10.526], [4.265, 3.945, 10.532], [5.863, 4.846, 10.636], [2.986, 7.166, 10.701], [1.599, 3.786, 10.609], [4.571, 11.898, 10.783], [7.384, 11.866, 10.827], [7.382, 8.372, 11.042], [5.827, 6.01, 12.028], [3.122, 4.07, 12.082], [2.866, 5.972, 12.08], [5.741, 7.848, 12.138], [0.41, 1.622, 12.321], [3.076, 10.461, 12.864], [4.763, 0.144, 13.03], [3.188, 1.374, 13.101], [6.047, 10.64, 13.057], [1.604, 0.058, 13.103], [6.192, 3.991, 13.272], [4.789, 2.646, 13.55], [7.446, 9.207, 13.562], [1.368, 5.821, 13.582], [4.196, 6.127, 13.616], [1.675, 2.653, 13.642], [4.454, 9.282, 13.628], [5.975, 7.501, 15.003], [3.13, 4.45, 15.066], [3.16, 10.51, 15.033], [6.106, 10.488, 15.047], [3.015, 7.532, 15.039], [3.277, 1.404, 15.13], [6.164, 1.417, 15.16], [5.998, 4.414, 15.188], [4.525, 5.989, 16.522], [1.625, 5.99, 16.554], [7.512, 8.896, 16.525], [4.7, 3.009, 16.603], [1.819, 3.009, 16.606], [4.602, 8.94, 16.559], [1.876, 0.017, 16.594], [4.738, -0.007, 16.593], [6.154, 10.428, 18.056], [3.258, 10.431, 18.064], [6.274, 1.527, 18.119], [6.088, 4.515, 18.097], [5.962, 7.431, 18.053], [3.354, 1.543, 18.077], [3.184, 4.51, 18.089], [3.09, 7.478, 18.055], [7.445, 8.977, 19.595], [4.538, 8.968, 19.552], [1.86, 0.058, 19.604], [1.797, 3.061, 19.617], [1.576, 6.008, 19.605], [4.76, 0.051, 19.56], [4.72, 3.051, 19.649], [4.496, 6.001, 19.6], [2.919, 7.504, 21.127], [5.821, 7.523, 21.116], [6.0, 10.478, 21.086], [3.215, 1.58, 21.115], [3.041, 4.564, 21.146], [3.09, 10.48, 21.125], [6.099, 1.59, 21.104], [5.948, 4.553, 21.164]]}}], "notes_on_the_results": {"notes": ["in cell 1 one or more of the contact's atoms have at least four O neighbours, as in their oxide, which the mixed layer's thickness can miss; the barrier is that of this reacted interface", "in cell 1 the two interfaces together hold much more O than the semiconductor's formula gives, as the search could add and remove atoms; a real contact with less O to draw on could have another barrier", "at electron barriers under 0.31 eV the Fermi level is inside r²SCAN's own conduction band, whose electrons may hold the barrier up", "a negative interface energy may mean that the two crystals gain by reacting, or may come from where a free chemical potential was put in its range. The barrier is that of the arrangements found, and another search could give a different one", "the search could add or remove atoms at the chemical potentials given, as if from a reservoir, and the interface energy includes what that gained; had the two crystals been their only source, with pure elements left over, the same cells would give 0.42 J/m², or less if those elements reacted in turn", "the valence edge is the highest level on the k-mesh, without spin–orbit coupling, so the gap and the hole barrier may be a little over this method's converged values"]}, "run_times": ["structure search with the learned potential PET-MAD, 2 runs (230 to 233 atoms): 823 to 1,444 s each on 16 vCPUs (AMD EPYC).", "r²SCAN relaxation (230 atoms): 751 s on 16 vCPUs (AMD EPYC).", "r²SCAN single point (230 atoms): 1,126 s on 16 vCPUs (AMD EPYC)."]}